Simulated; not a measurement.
{"material": "amorphous GeO₂", "defect": "Zn in place of Ge", "method": "These results are calculated by density functional theory, in the hybrid HSE06 unless a key names another functional. The film is modelled by 6 periodic cells, with no surface, which were chosen from 11 for a low energy and a wide gap. First the learned potential PET-MAD-S 1.6 quenched them from the melt at about 60 K/ps, with springs to keep hot anions from pairing. r²SCAN then aged each by keeping whichever of over 100 local disturbances lowered it, and r²SCAN+rVV10 relaxed it to zero stress. Plain r²SCAN then relaxed its atoms once more. Each site is a random Ge atom of a cell. The film only relaxes about the defect, and isn't melted or annealed with it, so an impurity that was there during growth may be bonded otherwise. Our plane-wave PAW DFT code relaxed each charge at fixed volume and spin, first in r²SCAN (500 eV) from distorted starts and from the neighbouring charges' structures, and then in HSE06 (450 eV) from the best of those, at the k-point (¼, ¼, ¼), with Γ too for the band edges. Spin–orbit coupling and zero-point motion are left out. Charged cells have Kumagai and Oba's correction, and vertical levels that of Gake et al., both in our own code, with the film's dielectric constants from perturbation theory in r²SCAN, at Γ in one to three of its cells.", "known_error": "In our tests, mostly on vacancies, H and main-group guests in oxides and nitrides, a site's thermodynamic level in HSE06 moved by 0.05 eV in VASP at the same structures (root mean square), by 0.2 in a cell four times as large, and by 0.2 with 60% more starts, which moved a mean of six sites by 0.1. Most hardly moved, and a few by 1 eV or more. Those starts moved HSE06's vertical levels by 0.4 eV, and formation energies in both HSE06 and r²SCAN by 0.2, apart from two sites in Si₃N₄. Where we compared them, HSE06's gaps of such cells lay from about 1.5 eV under measured ones (SiO₂ and AlN) to about 1 over (Nb₂O₅), so whether a level near an edge is in a real film's gap isn't settled.", "check_against_measurements": "In HSE06, eleven vertical levels in amorphous oxides were 0.9 eV from measured absorption, photoemission and detrapping energies (root mean square), which misses our bar of 0.6, though an absorption also has the attraction that these leave out. The error in a change was 1.2 eV, against 2.1 for predicting none. HSE06's thermodynamic levels in two silicate glasses failed against redox potentials in melts: under 80% of pairs were in order, and changes were worse than predicting none. A melt compensates each charge and these cells don't, and the errors follow the defect's charge, by about 1 eV for each unit.", "definitions": "A level is the Fermi level at which two relaxed charges are equal in energy, whatever barrier lies between them. A vertical level keeps the atoms of its first charge, and has no attraction between electron and hole. Each method's edges are its own highest filled and lowest empty levels of the same cell with nothing added. They can be tail states, and they and the film's own traps can lie on the miscoordinated atoms that a fast quench leaves. U is the level at which a charge gains an electron less that at which it loses one. It is given only at sites where every carrier is on or beside the defect, and the spin on the Zn changes in both steps with no bond between anions made or broken, so its mean needn't be the difference of the mean levels. A carrier counts as spread if under about half of it lies in a sphere of 15 atoms' volume. So small a cell can't hold a shallow, hydrogen-like state. A state with no unpaired electron is spin-restricted. Each method has its own state of each charge, which is the lowest that it found, except that one with a spread carrier has to be 0.7 eV lower to count, and one with a carrier trapped elsewhere 0.5 eV. Charges that weren't tried can be lower, as the film itself can trap further carriers. A bond is any contact within 0.45 Å of the covalent radii's sum that no third atom bridges at over 80°. Formation energies have the Fermi level at the method's own valence edge, and exchange atoms with hcp Zn and Ge. They leave out what the glass itself gained, where undoing the defect shows a gain. If the Zn held all the change, its formal valence would be the charge plus 4. An atom's spin or share is that in its Voronoi cell.", "charges_tried": ["0", "−1", "−2"], "site": "2 of 6", "place_angstrom": [9.53, 8.63, 2.75], "bonds_of_the_Ge_that_was_there_in_r2scan": "O at 1.74, O at 1.74, O at 1.75, O at 1.75 Å", "the_host_cells_atoms_by_number_of_bonds_in_r2scan": {"Ge": {"4": 36}, "O": {"2": 72}}, "structure_before_relaxing_made_from_the_r2scan_host": {"lattice_angstrom": [[11.994, -0.055, -0.457], [-0.064, 13.009, -0.021], [-0.457, 0.013, 11.754]], "positions_angstrom": {"Ge1": [7.3, 2.34, 7.74], "Ge2": [1.09, 11.44, 0.11], "Ge3": [5.47, 3.15, 1.85], "Ge4": [3.83, 7.28, 7.82], "Ge5": [8.11, 8.25, 7.25], "Ge6": [3.83, 7.45, 4.79], "Ge7": [6.72, 4.62, 4.1], "Ge8": [0.98, 6.2, 7.11], "Ge9": [3.81, 0.71, 3.23], "Ge10": [1.48, 1.6, 10.77], "Ge11": [1.47, 12.85, 5.11], "Ge12": [7.43, 9.04, 10.18], "Ge13": [3.12, 9.73, 11.31], "Ge14": [3.67, 4.79, 3.41], "Ge15": [11.74, 3.31, 0.39], "Ge16": [9.01, 2.86, 5.45], "Ge17": [10.55, 12.72, -0.31], "Ge18": [7.4, 6.18, 11.47], "Ge19": [8.37, 11.04, 0.94], "Ge20": [4.8, 7.33, 10.65], "Ge21": [1.98, 1.33, 7.74], "Ge22": [4.63, 1.23, 11.28], "Ge23": [10.37, 5.74, 1.64], "Ge24": [10.98, 8.35, 5.73], "Ge25": [3.99, 10.48, 8.29], "Ge26": [5.05, 0.28, 8.36], "Ge27": [9.55, 2.2, 9.81], "Ge28": [11.16, 3.31, 3.51], "Ge29": [7.72, 5.34, 8.5], "Ge30": [1.89, 3.65, 5.6], "Ge31": [5.19, 11.58, 1.57], "Ge32": [1.78, 9.92, 6.02], "Ge33": [0.87, 13.34, 2.28], "Ge34": [10.55, 4.41, 7.74], "Ge35": [6.94, 7.78, 4.35], "O36": [7.86, 2.24, 9.4], "O37": [2.5, 1.13, 2.12], "O38": [5.7, 6.48, 11.89], "O39": [-1.41, 2.97, 9.07], "O40": [10.24, 8.97, 4.3], "O41": [6.8, 4.12, 2.42], "O42": [7.4, 3.29, 4.96], "O43": [4.49, 12.12, 3.08], "O44": [7.03, 4.07, 7.52], "O45": [4.67, 12.85, 0.51], "O46": [6.0, 2.44, 0.37], "O47": [1.86, 9.96, -0.32], "O48": [9.89, 4.22, 6.12], "O49": [8.22, 7.65, 10.91], "O50": [9.85, 2.27, 4.05], "O51": [0.22, 9.52, 6.7], "O52": [3.33, 0.41, 8.34], "O53": [7.82, 8.27, 2.91], "O54": [1.02, 1.81, 9.09], "O55": [7.39, 8.74, 5.74], "O56": [11.37, 11.22, -0.68], "O57": [2.59, 8.61, 5.21], "O58": [0.21, 3.27, 5.37], "O59": [2.58, 3.56, 4.01], "O60": [3.15, 2.06, 10.89], "O61": [9.46, 5.46, 8.6], "O62": [4.46, 10.11, 1.01], "O63": [5.26, 8.08, 3.99], "O64": [5.27, 11.62, 7.91], "O65": [11.98, 2.78, 2.06], "O66": [4.09, 4.27, 1.8], "O67": [0.99, 0.32, 6.7], "O68": [3.06, 6.42, 3.59], "O69": [5.6, 0.65, 9.97], "O70": [11.61, 5.08, 0.57], "O71": [0.65, 2.89, 11.63], "O72": [2.58, 10.77, 7.31], "O73": [4.51, 8.89, 7.85], "O74": [4.41, 6.71, 6.28], "O75": [2.59, 2.71, 6.87], "O76": [0.31, 13.44, 3.92], "O77": [5.04, 4.74, 4.51], "O78": [6.9, 11.31, 1.81], "O79": [9.74, 2.93, 11.39], "O80": [2.06, 7.32, 7.94], "O81": [3.62, 10.73, 9.97], "O82": [7.93, 9.41, 8.55], "O83": [9.83, 8.08, 7.01], "O84": [5.72, 8.79, 10.31], "O85": [9.55, 10.11, 1.82], "O86": [4.5, 6.4, 9.18], "O87": [2.08, 5.3, 6.12], "O88": [3.26, 7.99, 11.12], "O89": [7.21, 6.86, 7.81], "O90": [7.19, 5.08, 10.13], "O91": [11.65, 13.74, 0.64], "O92": [10.46, 4.89, 3.18], "O93": [1.53, 11.14, 4.8], "O94": [1.25, 11.67, 1.85], "O95": [-2.0, 0.58, 10.39], "O96": [11.81, 6.82, 5.54], "O97": [8.61, 1.74, 6.73], "O98": [5.07, 1.9, 3.04], "O99": [8.75, 5.49, 1.02], "O100": [12.15, 5.08, 7.77], "O101": [1.73, 12.87, -0.7], "O102": [9.11, 12.6, 0.67], "O103": [3.1, 0.61, 4.83], "O104": [7.48, 6.12, 4.56], "O105": [7.74, 10.5, 11.05], "O106": [5.89, 1.41, 7.34], "O107": [10.54, 7.45, 1.95], "Zn108": [9.53, 8.63, 2.75]}}, "gap_in_hse06_ev": 5.3, "gap_in_r2scan_ev": 4.03, "levels": [{"charges": "0/−1", "above_valence_edge_in_hse06_ev": 3.6, "below_conduction_edge_in_hse06_ev": 1.7, "above_valence_edge_in_r2scan_ev": 2.36, "notes_on_hse06": ["Here the spin changes on the atoms beside the Zn, and hardly on the Zn itself."]}, {"charges": "−1/−2", "above_valence_edge_in_hse06_ev": 2.36, "below_conduction_edge_in_hse06_ev": 2.94, "above_valence_edge_in_r2scan_ev": 1.66, "notes_on_hse06": ["Here the spin changes on the atoms beside the Zn, and hardly on the Zn itself."]}, {"charges": "0/−2", "above_valence_edge_in_hse06_ev": 2.98, "below_conduction_edge_in_hse06_ev": 2.32, "above_valence_edge_in_r2scan_ev": 2.01}], "vertical_levels": [{"from_charge": "−1", "to_charge": "0", "above_valence_edge_in_hse06_ev": 0.81, "below_conduction_edge_in_hse06_ev": 4.49}, {"from_charge": "−1", "to_charge": "−2", "above_valence_edge_in_hse06_ev": 5.03, "below_conduction_edge_in_hse06_ev": 0.28}], "states_in_hse06": [{"charge": "0", "unpaired_electrons": 0, "carriers": "on or beside the defect", "lowest_of_the_charges_tried_at_fermi_levels": "below 2.98 eV", "formation_energy_in_r2scan_ev": 3.96, "bonds_of_the_added_Zn": "O at 1.77, O at 1.78 Å", "new_bonds_between_anions": ["O53–O85 at 1.44 Å"], "unpaired_electrons_tried_in_either_method": [0, 2], "starts": {"HSE06": 2, "r²SCAN": 16}, "largest_force_ev_per_angstrom": 0.034, "relaxed_positions_of_atoms_that_moved_over_0.15_angstrom": {"Ge1": [7.18, 2.4, 7.47], "Ge3": [5.61, 3.19, 1.92], "Ge6": [3.81, 7.62, 4.93], "Ge7": [7.08, 5.18, 3.77], "Ge8": [0.95, 6.08, 7.39], "Ge10": [1.5, 1.56, 10.59], "Ge14": [3.98, 5.01, 3.5], "Ge15": [11.68, 3.19, 0.15], "Ge16": [9.15, 3.26, 5.25], "Ge17": [10.51, 12.45, -0.21], "Ge18": [7.53, 6.09, 11.41], "Ge19": [8.21, 10.9, 1.09], "Ge20": [4.87, 7.27, 10.77], "Ge23": [10.68, 5.81, 1.32], "Ge24": [10.95, 8.38, 6.04], "Ge27": [9.35, 1.94, 9.82], "Ge28": [11.32, 3.41, 3.27], "Ge31": [5.08, 11.73, 1.49], "Ge34": [10.71, 4.09, 7.89], "Ge35": [6.88, 8.35, 4.24], "O36": [7.82, 2.12, 9.06], "O38": [5.85, 6.38, 11.91], "O39": [-1.45, 2.62, 9.17], "O40": [10.14, 8.78, 4.59], "O41": [7.07, 3.99, 2.48], "O42": [8.24, 4.72, 4.96], "O44": [6.86, 4.12, 7.47], "O45": [4.46, 12.96, 0.43], "O48": [10.5, 3.8, 6.2], "O49": [8.26, 7.56, 10.75], "O50": [9.84, 2.63, 3.78], "O51": [0.22, 9.57, 6.9], "O53": [7.45, 9.75, 3.28], "O54": [1.03, 1.8, 8.93], "O56": [11.48, 11.13, -0.8], "O57": [2.45, 8.59, 5.38], "O58": [0.48, 3.09, 4.96], "O59": [3.03, 3.72, 4.16], "O60": [3.14, 2.13, 10.75], "O61": [9.48, 5.19, 8.42], "O63": [5.14, 8.51, 4.22], "O65": [11.95, 2.7, 1.81], "O66": [4.38, 4.46, 1.89], "O68": [3.22, 6.56, 3.65], "O70": [11.67, 4.95, 0.16], "O71": [0.6, 2.77, 11.45], "O76": [0.25, 13.34, 3.78], "O77": [5.47, 5.16, 4.42], "O78": [6.82, 11.83, 1.46], "O79": [9.62, 2.78, 11.32], "O80": [2.09, 7.15, 8.18], "O82": [7.69, 9.47, 8.6], "O83": [9.8, 8.33, 7.34], "O84": [5.74, 8.79, 10.55], "O85": [8.35, 9.47, 2.2], "O87": [1.89, 5.32, 6.14], "O88": [3.35, 7.92, 11.29], "O90": [7.33, 4.97, 10.1], "O91": [11.64, 13.63, 0.46], "O92": [10.96, 5.08, 2.92], "O94": [1.36, 11.76, 1.71], "O95": [-2.59, 0.29, 10.65], "O96": [11.67, 6.79, 6.04], "O97": [8.24, 2.06, 6.12], "O99": [8.96, 5.52, 0.96], "O100": [12.27, 4.86, 8.06], "O101": [1.75, 12.84, -0.9], "O102": [9.55, 12.0, 1.18], "O104": [7.47, 6.88, 3.48], "O105": [7.93, 10.38, 11.2], "O106": [5.82, 1.36, 7.21], "O107": [10.96, 7.5, 1.42], "Zn108": [10.36, 8.29, 2.9]}}, {"charge": "−1", "unpaired_electrons": 1, "carriers": "on or beside the defect", "formation_energy_in_r2scan_ev": 6.33, "correction_included_in_hse06_ev": 0.32, "bonds_of_the_added_Zn": "O at 1.86, O at 1.88, O at 1.95, O at 2.11 Å", "atoms_with_most_spin": [{"atom": "O53", "spin": 0.52, "from_the_added_atom_angstrom": 2.1, "bonds": "Ge at 1.77, Zn at 2.11 Å"}, {"atom": "O85", "spin": 0.46, "from_the_added_atom_angstrom": 2.0, "bonds": "Ge at 1.73, Zn at 1.95 Å"}], "other_minima": [{"uncorrected_energy_over_this_in_hse06_ev": 0.17, "unpaired_electrons": 1, "carriers": "some trapped elsewhere in the film"}, {"uncorrected_energy_over_this_in_hse06_ev": 0.21, "unpaired_electrons": 1}, {"uncorrected_energy_over_this_in_hse06_ev": 0.33, "unpaired_electrons": 1}], "unpaired_electrons_tried_in_either_method": [1], "starts": {"HSE06": 5, "r²SCAN": 14}, "largest_force_ev_per_angstrom": 0.041, "relaxed_positions_of_atoms_that_moved_over_0.15_angstrom": {"Ge5": [8.11, 8.39, 7.39], "Ge6": [3.94, 7.53, 4.91], "Ge7": [6.84, 4.86, 3.95], "Ge8": [1.02, 6.11, 7.36], "Ge9": [3.75, 0.84, 3.21], "Ge10": [1.41, 1.5, 10.67], "Ge12": [7.44, 9.04, 10.35], "Ge14": [3.74, 4.95, 3.42], "Ge19": [8.29, 11.08, 1.18], "Ge20": [4.87, 7.29, 10.8], "Ge23": [10.62, 5.79, 1.53], "Ge24": [10.86, 8.31, 5.92], "Ge27": [9.47, 2.04, 9.81], "Ge31": [5.04, 11.68, 1.6], "Ge34": [10.65, 4.28, 7.8], "Ge35": [7.09, 8.1, 4.34], "O36": [7.8, 2.07, 9.33], "O38": [5.82, 6.38, 11.95], "O39": [-1.51, 2.81, 9.07], "O40": [9.83, 8.32, 4.59], "O42": [7.53, 3.64, 4.93], "O43": [4.38, 12.24, 3.1], "O45": [4.5, 12.93, 0.51], "O48": [10.1, 4.12, 6.15], "O51": [0.1, 9.6, 6.45], "O53": [7.71, 8.68, 2.79], "O55": [7.35, 8.86, 5.89], "O57": [2.65, 8.59, 5.43], "O58": [0.31, 3.12, 5.23], "O59": [2.7, 3.7, 4.04], "O60": [3.07, 2.02, 10.76], "O62": [4.35, 10.16, 1.11], "O63": [5.33, 8.25, 4.17], "O65": [11.93, 2.64, 1.98], "O68": [3.16, 6.57, 3.65], "O70": [11.69, 4.93, 0.42], "O71": [0.58, 2.75, 11.54], "O72": [2.43, 10.61, 7.54], "O76": [0.28, 13.25, 3.86], "O77": [5.17, 4.93, 4.43], "O78": [6.75, 11.6, 1.76], "O79": [9.69, 2.77, 11.38], "O80": [2.14, 7.16, 8.18], "O82": [7.73, 9.49, 8.7], "O83": [9.85, 8.44, 7.35], "O84": [5.73, 8.8, 10.58], "O85": [9.19, 10.34, 2.45], "O86": [4.63, 6.41, 9.3], "O88": [3.32, 7.93, 11.29], "O90": [7.35, 5.03, 10.15], "O91": [11.66, 13.61, 0.55], "O92": [10.73, 4.94, 3.09], "O93": [1.83, 11.17, 4.88], "O95": [-2.12, 0.4, 10.4], "O96": [11.68, 6.78, 6.12], "O97": [8.5, 1.77, 6.57], "O99": [8.93, 5.48, 1.03], "O100": [12.3, 4.81, 7.92], "O101": [1.67, 12.78, -0.83], "O103": [3.01, 0.79, 4.8], "O104": [7.57, 6.39, 4.26], "O105": [7.87, 10.38, 11.34], "O107": [10.92, 7.45, 1.65], "Zn108": [9.81, 8.5, 2.72]}}, {"charge": "−2", "unpaired_electrons": 0, "lowest_of_the_charges_tried_at_fermi_levels": "above 2.98 eV", "formation_energy_in_r2scan_ev": 7.99, "correction_included_in_hse06_ev": 0.94, "bonds_of_the_added_Zn": "O at 1.85, O at 1.87, O at 1.88 Å", "other_minima": [{"uncorrected_energy_over_this_in_hse06_ev": 0.43, "unpaired_electrons": 0}], "unpaired_electrons_tried_in_either_method": [0], "starts": {"HSE06": 3, "r²SCAN": 11}, "largest_force_ev_per_angstrom": 0.012, "relaxed_positions_of_atoms_that_moved_over_0.15_angstrom": {"Ge1": [7.19, 2.41, 7.57], "Ge2": [1.19, 11.3, 0.04], "Ge3": [5.46, 3.35, 1.9], "Ge4": [3.85, 7.21, 8.14], "Ge5": [7.86, 8.43, 7.23], "Ge6": [3.41, 7.52, 5.19], "Ge7": [6.71, 5.33, 3.84], "Ge8": [0.94, 6.17, 7.58], "Ge9": [4.05, 0.63, 2.76], "Ge10": [1.44, 1.43, 10.65], "Ge11": [1.74, 12.82, 4.92], "Ge13": [3.23, 9.64, 11.56], "Ge14": [3.7, 4.97, 3.57], "Ge15": [11.67, 3.16, 0.2], "Ge16": [8.93, 3.5, 5.25], "Ge17": [10.62, 12.56, -0.4], "Ge18": [7.61, 6.11, 11.46], "Ge20": [4.98, 7.31, 10.93], "Ge22": [4.5, 1.32, 11.48], "Ge23": [10.8, 5.89, 1.37], "Ge24": [10.84, 8.44, 5.95], "Ge25": [3.91, 10.45, 8.53], "Ge26": [4.99, 0.31, 8.51], "Ge27": [9.5, 1.97, 9.67], "Ge28": [11.17, 3.45, 3.31], "Ge30": [1.7, 3.78, 5.62], "Ge31": [5.55, 10.97, 2.18], "Ge32": [1.59, 10.02, 6.32], "Ge33": [0.95, 13.23, 2.17], "Ge35": [6.26, 8.57, 4.29], "O36": [7.86, 1.94, 9.11], "O38": [5.96, 6.4, 12.04], "O39": [-1.57, 2.76, 8.86], "O40": [10.35, 8.14, 4.37], "O41": [6.86, 4.27, 2.46], "O42": [7.95, 4.91, 4.97], "O43": [4.82, 12.12, 3.24], "O44": [6.89, 4.13, 7.6], "O45": [4.61, 13.23, 0.99], "O46": [5.8, 2.75, 0.31], "O47": [1.95, 9.8, -0.33], "O48": [10.25, 4.25, 6.12], "O49": [8.27, 7.52, 10.62], "O50": [9.6, 2.84, 3.79], "O51": [-0.11, 9.9, 6.63], "O53": [6.5, 9.81, 3.13], "O54": [0.9, 1.59, 8.99], "O55": [7.09, 8.94, 5.76], "O56": [11.47, 11.07, -0.75], "O57": [2.05, 8.38, 5.85], "O58": [0.21, 3.08, 5.1], "O59": [2.64, 3.76, 4.16], "O60": [3.07, 2.02, 10.75], "O62": [4.3, 10.08, 1.34], "O63": [4.56, 8.67, 4.62], "O64": [5.12, 11.63, 8.06], "O65": [11.76, 2.65, 1.88], "O66": [4.14, 4.55, 1.94], "O67": [1.16, 0.34, 6.47], "O68": [2.98, 6.55, 3.8], "O69": [5.43, 0.62, 10.16], "O70": [11.73, 4.91, 0.24], "O71": [0.54, 2.71, 11.44], "O72": [2.34, 10.6, 7.78], "O73": [4.43, 8.85, 8.1], "O74": [4.14, 6.62, 6.53], "O75": [2.4, 2.88, 6.93], "O76": [0.41, 13.14, 3.81], "O77": [5.16, 4.98, 4.55], "O78": [6.8, 11.49, 1.1], "O79": [9.67, 2.76, 11.21], "O80": [2.16, 6.98, 8.52], "O81": [3.78, 10.66, 10.25], "O82": [7.45, 9.46, 8.57], "O83": [9.55, 8.7, 7.1], "O84": [5.83, 8.84, 10.78], "O85": [9.27, 10.19, 2.2], "O86": [4.77, 6.44, 9.41], "O87": [1.6, 5.45, 6.13], "O88": [3.42, 7.9, 11.4], "O89": [7.25, 6.84, 7.66], "O91": [11.76, 13.57, 0.48], "O92": [11.04, 5.15, 2.96], "O93": [1.97, 11.08, 5.01], "O94": [1.38, 11.57, 1.75], "O95": [-1.99, 0.38, 10.28], "O96": [11.57, 7.07, 6.76], "O97": [8.16, 2.2, 6.13], "O98": [5.05, 2.08, 3.02], "O99": [9.08, 5.57, 0.98], "O100": [12.25, 4.81, 8.08], "O101": [1.82, 12.7, -0.83], "O103": [3.23, 0.63, 4.44], "O104": [6.8, 7.06, 3.56], "O105": [8.22, 10.33, 11.1], "O107": [11.12, 7.55, 1.37], "Zn108": [10.3, 8.71, 2.59]}}]}